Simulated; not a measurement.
{"formula": "Pd2SnTe3", "space_group": "P-3m1", "property": "orbital make-up of the electronic states", "method": {"name": "r²SCAN+rVV10, with Löwdin's projections of the states", "program": "our DFT code", "known_error": "In our tests on 61 crystals, our DFT code and VASP agreed within 0.05 eV on a centre and 1 point on a share nine times in ten, but another choice of orbitals often changes a share by 10 to 60% of itself, and typically moves a centre by 0.1 eV, or by 0.3 for an early metal's d and 0.7 for a metal's p."}, "notes": ["Our DFT code projects the states on free atoms' orbitals, made orthogonal by Löwdin's method, and our own script averages over energy, so counts and shares are approximate.", "A shell's centre is the mean energy of the middle 80% of its filled states, over all its element's atoms, and its marks are the means around their 10% and 90% points. Its count includes its share of the bonds, so a formally empty shell has one too.", "Energies are from the Fermi level, and states are counted down to −12 eV, or −17 for Sn 5s, Sn 5p, Te 5s and Te 5p. A shell may have gaps between its marks, so its centre is a mean and needn't be a level. Weight in a distant band can pull a mark far out, and the centre too.", "Densities of states are of both spins, and are converged to about 5%, except beside narrow peaks and in dips. Those at the Fermi level are averaged over about 0.1 eV, so beside a steep edge they take in its tail.", "The rest of the states lies in shells that aren't named, such as most elements' outer s, or in no orbital, as between the atoms. Most metals' empty p shells aren't projected on, so their neighbours' counts and shares take in part of that weight.", "These states are calculated without spin–orbit coupling, which would split Sn 5p and Te 5p."], "values": {"filled_shells": {"Pd 4d": {"electrons_per_atom": 9.2, "centre_eV": -3.73, "lower_mark_eV": -5.3, "upper_mark_eV": -2.2}, "Sn 5s": {"electrons_per_atom": 1.7, "centre_eV": -6.91, "lower_mark_eV": -8.6, "upper_mark_eV": -1.8}, "Sn 5p": {"electrons_per_atom": 2.2, "centre_eV": -3.34, "lower_mark_eV": null, "upper_mark_eV": -0.5}, "Te 5s": {"electrons_per_atom": 1.8, "centre_eV": -11.76, "lower_mark_eV": -12.9, "upper_mark_eV": -6.5}, "Te 5p": {"electrons_per_atom": 4.1, "centre_eV": -3.51, "lower_mark_eV": -6.0, "upper_mark_eV": -1.1}}, "states_at_the_fermi_level_per_eV_per_atom": 0.57, "mean_states_per_eV_per_atom_in_ranges_from_the_fermi_level": {"−1.5 to 0 eV": 0.44, "−0.3 to 0 eV": 0.43, "0 to 0.3 eV": 0.59, "0 to 1.5 eV": 0.49}, "shares_at_the_fermi_level_percent": {"Te 5p": 45, "Pd 4d": 24, "Sn 5p": 19, "Te 5s": 5, "Sn 5s": 3, "the rest": 4}, "states_at_the_fermi_level_per_eV_per_atom_of_its_element": {"Pd 4d": 0.41, "Sn 5s": 0.093, "Sn 5p": 0.65, "Te 5s": 0.053, "Te 5p": 0.52}}, "structure": {"cell": {"a": 7.997, "c": 5.258}, "sites": [["Pd", "1a", 0, 0, 0], ["Pd", "3e", 0.5, 0, 0], ["Sn", "2d", "1/3", "2/3", 0.2995], ["Te", "6i", 0.1715, 0.8285, 0.7357]], "relaxed_in": "r²SCAN+rVV10", "starting_structure": "a calculated one from the Alexandria database"}, "ground_state": {"method": "r²SCAN+rVV10", "program": "our DFT code", "energy_above_hull_meV_per_atom": 53, "magnetic_order": "none"}, "notes_on_the_results": {"notes": ["Part of Sn 5p lies far down, among the s bands, which pull its lower mark down to −8.4 eV, so that isn't given as a value.", "Within 1.5 eV of the Fermi level the density of states, per eV and atom and averaged over about 0.1 eV, is highest (0.76) at the lower end of that range. Within 1.5 eV of the Fermi level it is lowest (0.18) at −0.60 eV."]}, "run_times": {"this_property": ["Our DFT code, r²SCAN+rVV10 single point with density of states (12 atoms, 175 k-points, 1,300-point k-mesh for the density of states): 35 s on 16 vCPUs (AMD EPYC)."]}}